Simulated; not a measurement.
{"formula": "Ba6Rh2PtAu", "space_group": "R3", "property": "electric field gradients and quadrupole couplings", "method": {"name": "r²SCAN", "program": "dft", "known_error": "These runs use's own PAW data, which differ from the ground state's."}, "notes": ["The gradients are for atoms at rest. Vzz is the tensor's principal value of largest size. A coupling is the size of eQVzz/h, for the isotope's tabulated quadrupole moment Q (Stone, IAEA, INDC(NDS)-0833, 2021). A site's number counts its element's sites in the structure's order.", "Spin–orbit coupling is left out, which can move the gradients at and beside Pt and Au. In our tests it moved some heavy elements' by next to nothing, and Bi's in Bi₂Se₃ by over half.", "We haven't compared a gradient at Pt with measurement, so the known error doesn't cover it."], "structure": {"cell": {"a": 7.853, "c": 21.724}, "sites": [["Ba", "9b", 0.0049, 0.3534, 0], ["Ba", "9b", 0.0128, 0.6359, 0.5037], ["Rh", "3a", 0, 0, 0.2421], ["Rh", "3a", 0, 0, 0.7395], ["Pt", "3a", 0, 0, 0.9307], ["Au", "3a", 0, 0, 0.4334]], "relaxed_in": "r²SCAN", "starting_structure": "a calculated one from the Alexandria database"}, "values": {"sites": {"Ba1": {"Vzz_1e21_V_per_m2": 6.04, "asymmetry": 0.45, "isotope": "137Ba", "quadrupole_coupling_size_MHz": 34.5, "highest_NQR_line_MHz": 17.8}, "Ba2": {"Vzz_1e21_V_per_m2": 5.07, "asymmetry": 0.23, "isotope": "137Ba", "quadrupole_coupling_size_MHz": 28.9, "highest_NQR_line_MHz": 14.6}, "Rh1": {"Vzz_1e21_V_per_m2": -1.69, "asymmetry": 0.0}, "Rh2": {"Vzz_1e21_V_per_m2": -0.54, "asymmetry": 0.0}, "Pt": {"Vzz_1e21_V_per_m2": -7.72, "asymmetry": 0.0}, "Au": {"Vzz_1e21_V_per_m2": -11.8, "asymmetry": 0.0, "Vzz_axis": "along c", "isotope": "197Au", "quadrupole_coupling_size_MHz": 156, "highest_NQR_line_MHz": 78.2}}}, "ground_state": {"method": "r²SCAN", "program": "dft", "energy_above_hull_meV_per_atom": 68, "magnetic_order": "none", "kind_of_order_is_decided_in_this_method": false}, "notes_on_the_results": {"notes": ["By Löwdin's projections in the DFT code, Au's d orbitals hold 9.74 electrons, and dxy + dx²−y² − (dxz + dyz)/2 − dz² is 0.00, with z along the axis of Vzz. These counts move charge from anions to cations, so they compare only between sites with like neighbours, and to about 0.03 electron. A positive imbalance makes Vzz more positive, but uneven p orbitals, which aren't counted, often outweigh it.", "The gradient at Pt is what is left of large parts that cancel.", "The gradient at Au is less sure than the known error says. Those of linear gold(I) were 11 to 38% too small, and those of square-planar gold(III) up to 1.9 mm/s off, most of all where the measured one is near zero.", "At Ba1, Ba2, Rh1, Rh2 and Pt, a coarser mesh of k-points may change the gradient by up to a quarter, or by 0.04 × 10²¹ V/m² where it is small."]}, "run_times": {"this_property": ["r²SCAN single point with electric field gradients (10 atoms, 11×11×11 k-mesh): 3.6 min on 16 vCPUs (Intel Xeon).", "r²SCAN single point with electric field gradients on a coarser k-mesh as a check (10 atoms, 448 k-points): 2.5 min on 4 vCPUs (Intel Xeon).", "r²SCAN single point (10 atoms, 245 k-points): 27 s on 16 vCPUs (AMD EPYC).", "Together these used 74 vCPU-minutes."]}}